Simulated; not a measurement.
{"series": "A molecule breaks one of a surface atom's bonds (the etchant: H₂O; the surface: Si(110), with one F on each top Si atom; the site: 1; the bond: to F; the atom's end groups: F; the atom's bonds to the solid: 3)", "what_changes": "the proton's relay", "about": "These values are gathered from the members' own records, and the series may have further members that aren't given here. A pair of members is compared in the methods that have both. The methods disagree on it if two put it in opposite orders, each by more than any stated margin, and it's otherwise too close to tell if one is within that margin. Signs are counted likewise. A percentage is null where the mean size is within the margin. Agreement between methods doesn't show that they're right.", "quantities": [{"quantity": "the barrier from the lowest earlier minimum on the surface to the saddle, in eV", "methods_and_checks": ["Plane-wave PAW DFT on slabs in VASP 6.6.1, with no zero-point terms. A learned potential proposed the structures, r²SCAN+rVV10 converged them, and any other method is a single point on those. Where 17 saddles from the same search were set against experiments, mostly for small molecules on silicon and metals, r²SCAN+rVV10's energy from the gas was off by 0.38 eV on average (70% of their mean size), and too low in 16. Against seven measured activation energies of eliminations from silanes, halodisilanes and germanes in the gas, r²SCAN+rVV10 with zero-point terms was off by 0.18 eV on average (8%), and missed our mark on the changes between like reactions (0.28 eV off, or about 100% of their mean size). On those molecules ωB97M-V (7%) and CCSD(T) (5%) met our marks. The highest step of one atom's removal didn't predict the measured activation energies of eight whole etches of Si and SiO₂, and missed our mark. Three of those, all by halogens or their atoms, had a stage for which no path to a stable product was found, and the other five were off by 0.8 eV on average (about 80%). These checks, and any counts of repeated searches, are from calculations in our DFT code, another code. The quickest 26 of 28 steps that were searched afresh in both codes had the same sort of outcome, though in one a search found only a part of the path. Their r²SCAN+rVV10 barriers and other energies differed by a mean 0.018 eV (under 2%), and by at most 0.05 eV but for two reaction energies (0.13 and 0.28 eV), whose searches probably found different products. The other 2 weren't compared. RPBE has no dispersion term, so can put a state that dispersion binds, as it does a large adsorbed molecule, far too high. The methods' agreement is therefore also counted without it. A value “on a cluster” is a hybrid's on the slab, corrected to the named method on a cluster that is cut from it, and so isn't independent of that hybrid's."], "members": [{"member": "H₂O", "note": "Its own record lists a doubt.", "r²SCAN+rVV10": 0.89, "CCSD(T) on a cluster": 0.99, "HSE06-D3(BJ)": 0.91, "rev-vdW-DF2": 0.83, "RPBE": 1.08, "ωB97M-V on a cluster": 0.94}, {"member": "none", "note": "Its own record lists a doubt.", "r²SCAN+rVV10": 1.16, "CCSD(T) on a cluster": 1.33, "HSE06-D3(BJ)": 1.18, "rev-vdW-DF2": 1.03, "RPBE": 1.39, "ωB97M-V on a cluster": 1.21}], "agreement": {"margin": 0.03, "all methods but CCSD(T) on a cluster and RPBE and ωB97M-V on a cluster": {"on_each_member's_sign": {"agree": 2, "disagree": 0}, "on_each_pair's_order": {"agree": 1, "disagree": 0}}, "all methods": {"on_each_member's_sign": {"agree": 2, "disagree": 0}, "on_each_pair's_order": {"agree": 1, "disagree": 0}}, "HSE06-D3(BJ) against r²SCAN+rVV10": {"on_each_member's_sign": {"agree": 2, "disagree": 0}, "on_each_pair's_order": {"agree": 1, "disagree": 0}, "mean_difference": 0.02, "mean_absolute_difference_as_percent_of_the_mean_size": 2.0, "mean_absolute_difference_in_changes_between_members_as_percent_of_their_mean_size": 0.0}, "rev-vdW-DF2 against r²SCAN+rVV10": {"on_each_member's_sign": {"agree": 2, "disagree": 0}, "on_each_pair's_order": {"agree": 1, "disagree": 0}, "mean_difference": -0.095, "mean_absolute_difference_as_percent_of_the_mean_size": 9.3, "mean_absolute_difference_in_changes_between_members_as_percent_of_their_mean_size": 25.9}, "CCSD(T) on a cluster against r²SCAN+rVV10": {"on_each_member's_sign": {"agree": 2, "disagree": 0}, "on_each_pair's_order": {"agree": 1, "disagree": 0}, "mean_difference": 0.135, "mean_absolute_difference_as_percent_of_the_mean_size": 13.2, "mean_absolute_difference_in_changes_between_members_as_percent_of_their_mean_size": 25.9}, "RPBE against r²SCAN+rVV10": {"on_each_member's_sign": {"agree": 2, "disagree": 0}, "on_each_pair's_order": {"agree": 1, "disagree": 0}, "mean_difference": 0.21, "mean_absolute_difference_as_percent_of_the_mean_size": 20.5, "mean_absolute_difference_in_changes_between_members_as_percent_of_their_mean_size": 14.8}, "ωB97M-V on a cluster against r²SCAN+rVV10": {"on_each_member's_sign": {"agree": 2, "disagree": 0}, "on_each_pair's_order": {"agree": 1, "disagree": 0}, "mean_difference": 0.05, "mean_absolute_difference_as_percent_of_the_mean_size": 4.9, "mean_absolute_difference_in_changes_between_members_as_percent_of_their_mean_size": 0.0}}}, {"quantity": "the largest rise on the whole way from the reactants to the products, any desorption included, in eV", "methods_and_checks": ["Plane-wave PAW DFT on slabs in VASP 6.6.1, with no zero-point terms. A learned potential proposed the structures, r²SCAN+rVV10 converged them, and any other method is a single point on those. Where 17 saddles from the same search were set against experiments, mostly for small molecules on silicon and metals, r²SCAN+rVV10's energy from the gas was off by 0.38 eV on average (70% of their mean size), and too low in 16. Against seven measured activation energies of eliminations from silanes, halodisilanes and germanes in the gas, r²SCAN+rVV10 with zero-point terms was off by 0.18 eV on average (8%), and missed our mark on the changes between like reactions (0.28 eV off, or about 100% of their mean size). On those molecules ωB97M-V (7%) and CCSD(T) (5%) met our marks. The highest step of one atom's removal didn't predict the measured activation energies of eight whole etches of Si and SiO₂, and missed our mark. Three of those, all by halogens or their atoms, had a stage for which no path to a stable product was found, and the other five were off by 0.8 eV on average (about 80%). These checks, and any counts of repeated searches, are from calculations in our DFT code, another code. The quickest 26 of 28 steps that were searched afresh in both codes had the same sort of outcome, though in one a search found only a part of the path. Their r²SCAN+rVV10 barriers and other energies differed by a mean 0.018 eV (under 2%), and by at most 0.05 eV but for two reaction energies (0.13 and 0.28 eV), whose searches probably found different products. The other 2 weren't compared. RPBE has no dispersion term, so can put a state that dispersion binds, as it does a large adsorbed molecule, far too high. The methods' agreement is therefore also counted without it. A value “on a cluster” is a hybrid's on the slab, corrected to the named method on a cluster that is cut from it, and so isn't independent of that hybrid's."], "members": [{"member": "H₂O", "note": "Its own record lists a doubt. It includes the relay's own desorption.", "r²SCAN+rVV10": 1.36, "CCSD(T) on a cluster": 1.05, "HSE06-D3(BJ)": 1.14, "rev-vdW-DF2": 1.21, "RPBE": 1.08, "ωB97M-V on a cluster": 1.18}, {"member": "none", "note": "Its own record lists a doubt.", "r²SCAN+rVV10": 1.16, "CCSD(T) on a cluster": 1.33, "HSE06-D3(BJ)": 1.18, "rev-vdW-DF2": 1.03, "RPBE": 1.39, "ωB97M-V on a cluster": 1.21}], "agreement": {"margin": 0.03, "all methods but CCSD(T) on a cluster and RPBE and ωB97M-V on a cluster": {"on_each_member's_sign": {"agree": 2, "disagree": 0}, "on_each_pair's_order": {"agree": 0, "disagree": 1}}, "all methods": {"on_each_member's_sign": {"agree": 2, "disagree": 0}, "on_each_pair's_order": {"agree": 0, "disagree": 1}}, "HSE06-D3(BJ) against r²SCAN+rVV10": {"on_each_member's_sign": {"agree": 2, "disagree": 0}, "on_each_pair's_order": {"agree": 0, "disagree": 1}, "mean_difference": -0.1, "mean_absolute_difference_as_percent_of_the_mean_size": 9.5, "mean_absolute_difference_in_changes_between_members_as_percent_of_their_mean_size": 120.0}, "rev-vdW-DF2 against r²SCAN+rVV10": {"on_each_member's_sign": {"agree": 2, "disagree": 0}, "on_each_pair's_order": {"agree": 1, "disagree": 0}, "mean_difference": -0.14, "mean_absolute_difference_as_percent_of_the_mean_size": 11.1, "mean_absolute_difference_in_changes_between_members_as_percent_of_their_mean_size": 10.0}, "CCSD(T) on a cluster against r²SCAN+rVV10": {"on_each_member's_sign": {"agree": 2, "disagree": 0}, "on_each_pair's_order": {"agree": 0, "disagree": 1}, "mean_difference": -0.07, "mean_absolute_difference_as_percent_of_the_mean_size": 19.0, "mean_absolute_difference_in_changes_between_members_as_percent_of_their_mean_size": 240.0}, "RPBE against r²SCAN+rVV10": {"on_each_member's_sign": {"agree": 2, "disagree": 0}, "on_each_pair's_order": {"agree": 0, "disagree": 1}, "mean_difference": -0.025, "mean_absolute_difference_as_percent_of_the_mean_size": 20.2, "mean_absolute_difference_in_changes_between_members_as_percent_of_their_mean_size": 255.0}, "ωB97M-V on a cluster against r²SCAN+rVV10": {"on_each_member's_sign": {"agree": 2, "disagree": 0}, "on_each_pair's_order": {"agree": 0, "disagree": 0, "too_close_to_tell": 1}, "mean_difference": -0.065, "mean_absolute_difference_as_percent_of_the_mean_size": 9.1, "mean_absolute_difference_in_changes_between_members_as_percent_of_their_mean_size": 115.0}}}, {"quantity": "the saddle's energy from the gas, in eV", "methods_and_checks": ["Plane-wave PAW DFT on slabs in VASP 6.6.1, with no zero-point terms. A learned potential proposed the structures, r²SCAN+rVV10 converged them, and any other method is a single point on those. Where 17 saddles from the same search were set against experiments, mostly for small molecules on silicon and metals, r²SCAN+rVV10's energy from the gas was off by 0.38 eV on average (70% of their mean size), and too low in 16. Against seven measured activation energies of eliminations from silanes, halodisilanes and germanes in the gas, r²SCAN+rVV10 with zero-point terms was off by 0.18 eV on average (8%), and missed our mark on the changes between like reactions (0.28 eV off, or about 100% of their mean size). On those molecules ωB97M-V (7%) and CCSD(T) (5%) met our marks. The highest step of one atom's removal didn't predict the measured activation energies of eight whole etches of Si and SiO₂, and missed our mark. Three of those, all by halogens or their atoms, had a stage for which no path to a stable product was found, and the other five were off by 0.8 eV on average (about 80%). These checks, and any counts of repeated searches, are from calculations in our DFT code, another code. The quickest 26 of 28 steps that were searched afresh in both codes had the same sort of outcome, though in one a search found only a part of the path. Their r²SCAN+rVV10 barriers and other energies differed by a mean 0.018 eV (under 2%), and by at most 0.05 eV but for two reaction energies (0.13 and 0.28 eV), whose searches probably found different products. The other 2 weren't compared. RPBE has no dispersion term, so can put a state that dispersion binds, as it does a large adsorbed molecule, far too high. The methods' agreement is therefore also counted without it. A value “on a cluster” is a hybrid's on the slab, corrected to the named method on a cluster that is cut from it, and so isn't independent of that hybrid's."], "members": [{"member": "H₂O", "note": "Its own record lists a doubt.", "r²SCAN+rVV10": -0.27, "CCSD(T) on a cluster": 0.13, "HSE06-D3(BJ)": -0.07, "rev-vdW-DF2": -0.2, "RPBE": 0.89, "ωB97M-V on a cluster": -0.04}, {"member": "none", "note": "Its own record lists a doubt.", "r²SCAN+rVV10": 0.73, "CCSD(T) on a cluster": 1.02, "HSE06-D3(BJ)": 0.86, "rev-vdW-DF2": 0.67, "RPBE": 1.41, "ωB97M-V on a cluster": 0.86}], "agreement": {"margin": 0.03, "all methods but CCSD(T) on a cluster and RPBE and ωB97M-V on a cluster": {"on_each_member's_sign": {"agree": 2, "disagree": 0}, "on_each_pair's_order": {"agree": 1, "disagree": 0}}, "all methods": {"on_each_member's_sign": {"agree": 1, "disagree": 1}, "on_each_pair's_order": {"agree": 1, "disagree": 0}}, "HSE06-D3(BJ) against r²SCAN+rVV10": {"on_each_member's_sign": {"agree": 2, "disagree": 0}, "on_each_pair's_order": {"agree": 1, "disagree": 0}, "mean_difference": 0.165, "mean_absolute_difference_as_percent_of_the_mean_size": 33.0, "mean_absolute_difference_in_changes_between_members_as_percent_of_their_mean_size": 7.0}, "rev-vdW-DF2 against r²SCAN+rVV10": {"on_each_member's_sign": {"agree": 2, "disagree": 0}, "on_each_pair's_order": {"agree": 1, "disagree": 0}, "mean_difference": 0.005, "mean_absolute_difference_as_percent_of_the_mean_size": 13.0, "mean_absolute_difference_in_changes_between_members_as_percent_of_their_mean_size": 13.0}, "CCSD(T) on a cluster against r²SCAN+rVV10": {"on_each_member's_sign": {"agree": 1, "disagree": 1}, "on_each_pair's_order": {"agree": 1, "disagree": 0}, "mean_difference": 0.345, "mean_absolute_difference_as_percent_of_the_mean_size": 69.0, "mean_absolute_difference_in_changes_between_members_as_percent_of_their_mean_size": 11.0}, "RPBE against r²SCAN+rVV10": {"on_each_member's_sign": {"agree": 1, "disagree": 1}, "on_each_pair's_order": {"agree": 1, "disagree": 0}, "mean_difference": 0.92, "mean_absolute_difference_as_percent_of_the_mean_size": 184.0, "mean_absolute_difference_in_changes_between_members_as_percent_of_their_mean_size": 48.0}, "ωB97M-V on a cluster against r²SCAN+rVV10": {"on_each_member's_sign": {"agree": 2, "disagree": 0}, "on_each_pair's_order": {"agree": 1, "disagree": 0}, "mean_difference": 0.18, "mean_absolute_difference_as_percent_of_the_mean_size": 36.0, "mean_absolute_difference_in_changes_between_members_as_percent_of_their_mean_size": 10.0}}}, {"quantity": "the adsorption energy, in eV", "methods_and_checks": ["Plane-wave PAW DFT on slabs in VASP 6.6.1, with no zero-point terms. A learned potential proposed the structures, r²SCAN+rVV10 converged them, and any other method is a single point on those. Where 17 saddles from the same search were set against experiments, mostly for small molecules on silicon and metals, r²SCAN+rVV10's energy from the gas was off by 0.38 eV on average (70% of their mean size), and too low in 16. Against seven measured activation energies of eliminations from silanes, halodisilanes and germanes in the gas, r²SCAN+rVV10 with zero-point terms was off by 0.18 eV on average (8%), and missed our mark on the changes between like reactions (0.28 eV off, or about 100% of their mean size). On those molecules ωB97M-V (7%) and CCSD(T) (5%) met our marks. The highest step of one atom's removal didn't predict the measured activation energies of eight whole etches of Si and SiO₂, and missed our mark. Three of those, all by halogens or their atoms, had a stage for which no path to a stable product was found, and the other five were off by 0.8 eV on average (about 80%). These checks, and any counts of repeated searches, are from calculations in our DFT code, another code. The quickest 26 of 28 steps that were searched afresh in both codes had the same sort of outcome, though in one a search found only a part of the path. Their r²SCAN+rVV10 barriers and other energies differed by a mean 0.018 eV (under 2%), and by at most 0.05 eV but for two reaction energies (0.13 and 0.28 eV), whose searches probably found different products. The other 2 weren't compared. RPBE has no dispersion term, so can put a state that dispersion binds, as it does a large adsorbed molecule, far too high. The methods' agreement is therefore also counted without it. A value “on a cluster” is a hybrid's on the slab, corrected to the named method on a cluster that is cut from it, and so isn't independent of that hybrid's."], "members": [{"member": "H₂O", "note": "Its own record lists a doubt.", "r²SCAN+rVV10": -1.16, "CCSD(T) on a cluster": -0.86, "HSE06-D3(BJ)": -0.98, "rev-vdW-DF2": -1.04, "RPBE": -0.2, "ωB97M-V on a cluster": -0.98}, {"member": "none", "note": "Its own record lists a doubt.", "r²SCAN+rVV10": -0.43, "CCSD(T) on a cluster": -0.31, "HSE06-D3(BJ)": -0.31, "rev-vdW-DF2": -0.36, "RPBE": 0.02, "ωB97M-V on a cluster": -0.35}], "agreement": {"margin": 0.03, "all methods but CCSD(T) on a cluster and RPBE and ωB97M-V on a cluster": {"on_each_member's_sign": {"agree": 2, "disagree": 0}, "on_each_pair's_order": {"agree": 1, "disagree": 0}}, "all methods": {"on_each_member's_sign": {"agree": 1, "disagree": 0, "too_close_to_tell": 1}, "on_each_pair's_order": {"agree": 1, "disagree": 0}}, "HSE06-D3(BJ) against r²SCAN+rVV10": {"on_each_member's_sign": {"agree": 2, "disagree": 0}, "on_each_pair's_order": {"agree": 1, "disagree": 0}, "mean_difference": 0.15, "mean_absolute_difference_as_percent_of_the_mean_size": 18.9, "mean_absolute_difference_in_changes_between_members_as_percent_of_their_mean_size": 8.2}, "rev-vdW-DF2 against r²SCAN+rVV10": {"on_each_member's_sign": {"agree": 2, "disagree": 0}, "on_each_pair's_order": {"agree": 1, "disagree": 0}, "mean_difference": 0.095, "mean_absolute_difference_as_percent_of_the_mean_size": 11.9, "mean_absolute_difference_in_changes_between_members_as_percent_of_their_mean_size": 6.8}, "CCSD(T) on a cluster against r²SCAN+rVV10": {"on_each_member's_sign": {"agree": 2, "disagree": 0}, "on_each_pair's_order": {"agree": 1, "disagree": 0}, "mean_difference": 0.21, "mean_absolute_difference_as_percent_of_the_mean_size": 26.4, "mean_absolute_difference_in_changes_between_members_as_percent_of_their_mean_size": 24.7}, "RPBE against r²SCAN+rVV10": {"on_each_member's_sign": {"agree": 1, "disagree": 0, "too_close_to_tell": 1}, "on_each_pair's_order": {"agree": 1, "disagree": 0}, "mean_difference": 0.705, "mean_absolute_difference_as_percent_of_the_mean_size": 88.7, "mean_absolute_difference_in_changes_between_members_as_percent_of_their_mean_size": 69.9}, "ωB97M-V on a cluster against r²SCAN+rVV10": {"on_each_member's_sign": {"agree": 2, "disagree": 0}, "on_each_pair's_order": {"agree": 1, "disagree": 0}, "mean_difference": 0.13, "mean_absolute_difference_as_percent_of_the_mean_size": 16.4, "mean_absolute_difference_in_changes_between_members_as_percent_of_their_mean_size": 13.7}}}, {"quantity": "the reaction energy, in eV", "methods_and_checks": ["Plane-wave PAW DFT on slabs in VASP 6.6.1, with no zero-point terms. A learned potential proposed the structures, r²SCAN+rVV10 converged them, and any other method is a single point on those. Where 17 saddles from the same search were set against experiments, mostly for small molecules on silicon and metals, r²SCAN+rVV10's energy from the gas was off by 0.38 eV on average (70% of their mean size), and too low in 16. Against seven measured activation energies of eliminations from silanes, halodisilanes and germanes in the gas, r²SCAN+rVV10 with zero-point terms was off by 0.18 eV on average (8%), and missed our mark on the changes between like reactions (0.28 eV off, or about 100% of their mean size). On those molecules ωB97M-V (7%) and CCSD(T) (5%) met our marks. The highest step of one atom's removal didn't predict the measured activation energies of eight whole etches of Si and SiO₂, and missed our mark. Three of those, all by halogens or their atoms, had a stage for which no path to a stable product was found, and the other five were off by 0.8 eV on average (about 80%). These checks, and any counts of repeated searches, are from calculations in our DFT code, another code. The quickest 26 of 28 steps that were searched afresh in both codes had the same sort of outcome, though in one a search found only a part of the path. Their r²SCAN+rVV10 barriers and other energies differed by a mean 0.018 eV (under 2%), and by at most 0.05 eV but for two reaction energies (0.13 and 0.28 eV), whose searches probably found different products. The other 2 weren't compared. RPBE has no dispersion term, so can put a state that dispersion binds, as it does a large adsorbed molecule, far too high. The methods' agreement is therefore also counted without it. A value “on a cluster” is a hybrid's on the slab, corrected to the named method on a cluster that is cut from it, and so isn't independent of that hybrid's. A relay comes back unchanged, so it can't change this energy. Any differences here only show which forms of the surface and the product each case's search found."], "members": [{"member": "H₂O", "note": "Its own record lists a doubt.", "r²SCAN+rVV10": 0.2, "CCSD(T) on a cluster": 0.19, "HSE06-D3(BJ)": 0.16, "rev-vdW-DF2": 0.18, "RPBE": 0.31, "ωB97M-V on a cluster": 0.19}, {"member": "none", "note": "Its own record lists a doubt.", "r²SCAN+rVV10": 0.2, "CCSD(T) on a cluster": 0.19, "HSE06-D3(BJ)": 0.16, "rev-vdW-DF2": 0.18, "RPBE": 0.3, "ωB97M-V on a cluster": 0.2}], "agreement": {"margin": 0.03, "all methods but CCSD(T) on a cluster and RPBE and ωB97M-V on a cluster": {"on_each_member's_sign": {"agree": 2, "disagree": 0}, "on_each_pair's_order": {"agree": 0, "disagree": 0, "too_close_to_tell": 1}}, "all methods": {"on_each_member's_sign": {"agree": 2, "disagree": 0}, "on_each_pair's_order": {"agree": 0, "disagree": 0, "too_close_to_tell": 1}}, "HSE06-D3(BJ) against r²SCAN+rVV10": {"on_each_member's_sign": {"agree": 2, "disagree": 0}, "on_each_pair's_order": {"agree": 0, "disagree": 0, "too_close_to_tell": 1}, "mean_difference": -0.04, "mean_absolute_difference_as_percent_of_the_mean_size": 20.0, "mean_absolute_difference_in_changes_between_members_as_percent_of_their_mean_size": null}, "rev-vdW-DF2 against r²SCAN+rVV10": {"on_each_member's_sign": {"agree": 2, "disagree": 0}, "on_each_pair's_order": {"agree": 0, "disagree": 0, "too_close_to_tell": 1}, "mean_difference": -0.02, "mean_absolute_difference_as_percent_of_the_mean_size": 10.0, "mean_absolute_difference_in_changes_between_members_as_percent_of_their_mean_size": null}, "CCSD(T) on a cluster against r²SCAN+rVV10": {"on_each_member's_sign": {"agree": 2, "disagree": 0}, "on_each_pair's_order": {"agree": 0, "disagree": 0, "too_close_to_tell": 1}, "mean_difference": -0.01, "mean_absolute_difference_as_percent_of_the_mean_size": 5.0, "mean_absolute_difference_in_changes_between_members_as_percent_of_their_mean_size": null}, "RPBE against r²SCAN+rVV10": {"on_each_member's_sign": {"agree": 2, "disagree": 0}, "on_each_pair's_order": {"agree": 0, "disagree": 0, "too_close_to_tell": 1}, "mean_difference": 0.105, "mean_absolute_difference_as_percent_of_the_mean_size": 52.5, "mean_absolute_difference_in_changes_between_members_as_percent_of_their_mean_size": null}, "ωB97M-V on a cluster against r²SCAN+rVV10": {"on_each_member's_sign": {"agree": 2, "disagree": 0}, "on_each_pair's_order": {"agree": 0, "disagree": 0, "too_close_to_tell": 1}, "mean_difference": -0.005, "mean_absolute_difference_as_percent_of_the_mean_size": 2.5, "mean_absolute_difference_in_changes_between_members_as_percent_of_their_mean_size": null}}}]}